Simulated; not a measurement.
{"step": "Ir(EtCp)* → Ir* + (EtCp)*", "abbreviations": {"EtCp": "ethylcyclopentadienyl, C7H9"}, "face": "Ir(211)", "about": "Part of a network of reactions for the thermal atomic layer deposition of Ir on itself. The slab was cut from the crystal at rev-vdW-DF2's lattice (a = 3.859 Å), and is 8.5 Å thick, with its lowest 50% of atoms held. It has (111) terraces three atoms wide, between (100) steps. In rev-vdW-DF2's tests of this slab with Cl, CO and an adatom, a finer k-mesh than the energies' moved an energy of adsorption by up to 0.008 eV (0.4%), a wider cell (where the site was the same) by 0.009 eV (0.5%), and more held layers by 0.02 eV (1.2%), where the percentages are of those energies' mean size.", "method": "Plane-wave PAW DFT in our DFT code. rev-vdW-DF2 made the structures and vibrations, from starts that learned potentials proposed, and r²SCAN+rVV10, optB88-vdW and RPBE are single points on those structures. optB88-vdW is close kin to rev-vdW-DF2, so their agreement shows little, and RPBE has no dispersion, so it binds large fragments too weakly. A star marks what is adsorbed. Each fragment is alone in its cell on a clean face, where a film that grows is crowded and rough. Energies are electronic, with no zero-point energy unless they say so. The slab is Ir72, with its lowest 36 atoms held, in a cell of 1.09 nm² by 25 Å, with a dipole correction. Its k-mesh is 2×2 shifted for structures and 3×3 shifted for energies, which are extrapolated from a Gaussian smearing of 0.2 eV. Each energy had a search for lower electronic states. rev-vdW-DF2's also tested for a magnet, and the other methods have spin only where it found one. Wavenumbers are with the slab held still, so by the reduced mass the stretch of a bond to one of its atoms is too low, by up to about half where that atom is much the lighter. Reactants and products are each at their lowest found, and apart, from runs that aren't among those timed here. Atoms count as bonded within 1.22 times the sum of their covalent radii plus 0.1 Å, and hollows of different stacking aren't told apart.", "search": "The learned potential PET-MAD began 32 scans, and refined the lowest, which it also tried at 24 other places. Another learned potential climbed from 32 copies of the lowest tops. DFT tried 3 of the lowest paths, and a lower one may exist. Moves between sites and conformers are taken to be faster than the step. One calculator jumped between all these structures, which is the likely cause of any warning on its trajectory's energy.", "known_errors": ["Against 15 barriers of small molecules on Ru, Rh, Ir and NiAl, derived from measurements (three are those of functionals that match molecular beams, one of them RPBE), the mean absolute error was 0.41 eV (46% of the mean size) in rev-vdW-DF2, 0.50 (55%) in r²SCAN+rVV10, 0.35 (39%) in optB88-vdW and 0.16 (18%) in RPBE. On average rev-vdW-DF2 put the 7 from the gas 0.56 eV (77%) too low, the 5 splittings on the surface 0.29 eV (31%) too low and the 3 recombinations 0.28 eV (22%) too high. In rev-vdW-DF2, 29 differences between them of over 0.2 eV (0.87 on average) were 58% off, and 86% had the right sign. So rev-vdW-DF2 missed our pass mark (0.2 eV and 25%, with differences under 50% off and 85% right in sign). RPBE met it. Trends between faces are barely tested. No measured case had a halogen, a precursor or a large ligand, or was on Mo or a silicide.", "In all 26 whole reactions that were checked against tabulated enthalpies (of metal halides, carbonyls and RuO₄), all four methods put the way from the gaseous precursor to the film too far uphill, by a mean 1.6 to 1.9 eV a molecule (47% to 57% of the mean size). Their spread doesn't show this error, and how it's shared among the steps is unknown.", "A random 162 steps were searched again on PET-MAD alone, about three times as hard and from another seed. In rev-vdW-DF2 its top was over 0.1 eV lower (about 14% of a typical barrier) in 24, and that much higher in 11. Only 10 of the lower ones were converged saddles that lead to the products, and those were at most 0.5 eV lower.", "As a test of the program alone, VASP made r²SCAN+rVV10 single points on the same structures for 1099 steps of smaller fragments without spin. Its barriers differed from our DFT code's by a mean 0.004 eV (0.6% of their mean size), and by at most 0.03."], "outcome": "The top is a saddle that was converged on DFT's forces, with a negative curvature along its mode. DFT relaxations from its two sides gave the structures before and after it. Those could stop at 0.05 eV/Å, so either may be a shelf and no true minimum.", "top_above_the_reactants_eV": {"rev-vdW-DF2": 1.46, "r²SCAN+rVV10": 1.49, "optB88-vdW": 1.46, "RPBE": 1.46, "range": "0.03 eV, 2% of their mean size (0.03 eV without RPBE)"}, "reaction_energy_eV": {"rev-vdW-DF2": 0.04, "r²SCAN+rVV10": 0.07, "optB88-vdW": 0.04, "RPBE": 0.04, "range": "0.03 eV, of values near zero (0.03 eV without RPBE)", "signs": "agree"}, "rates": {"about": "By transition-state theory, at kT/h over the highest in free energy of the top and the two sides, with no tunnelling, diffusion or count of equivalent paths. Where two fragments meet, a constant is per site, and is to be multiplied by both coverages. The adsorbate's atoms vibrate harmonically on a rigid slab, with imaginary modes and those under 50 cm⁻¹ raised to that, which understates the entropy of what is loosely bound.", "°C": [200, 300, 400], "forward": {"rev-vdW-DF2_zero_point_change_to_the_top_eV": -0.13, "rev-vdW-DF2_prefactor_over_the_top_at_300_°C_per_s": "1.8e+13", "log10_rate_constant_per_s": {"rev-vdW-DF2": [-1.0, 1.5, 3.3], "r²SCAN+rVV10": [-1.3, 1.3, 3.1], "optB88-vdW": [-1.0, 1.6, 3.4], "RPBE": [-1.0, 1.5, 3.3], "range": [0.3, 0.3, 0.3], "range_without_RPBE": [0.3, 0.3, 0.3]}}, "backward": {"rev-vdW-DF2_zero_point_change_to_the_top_eV": -0.13, "rev-vdW-DF2_prefactor_over_the_top_at_300_°C_per_s": "1.4e+13", "log10_rate_constant_per_s": {"rev-vdW-DF2": [-0.7, 1.8, 3.5], "r²SCAN+rVV10": [-0.6, 1.9, 3.6], "optB88-vdW": [-0.6, 1.9, 3.6], "RPBE": [-0.6, 1.8, 3.6], "range": [0.1, 0.1, 0.1], "range_without_RPBE": [0.1, 0.1, 0.1]}}}, "in_rev-vdW-DF2": {"apart": {"Ir(EtCp)*": "Ir to 5 Ir; C to 1 Ir (×4)", "Ir*": "Ir to 5 Ir", "(EtCp)*": "C to 1 Ir (×5)"}, "along_the_path": {"before": {"eV_against_the_top_on_the_structures_mesh": -0.01, "parting_Ir1–C10_Å": 2.27, "bonded": "Ir to 5 Ir; C to 2 Ir; C to 1 Ir"}, "top": {"eV_against_the_top_on_the_structures_mesh": 0.0, "parting_Ir1–C10_Å": 2.45, "bonded": "Ir to 5 Ir; C to 2 Ir; H to 1 Ir; C to 1 Ir"}, "after": {"eV_against_the_top_on_the_structures_mesh": -0.1, "parting_Ir1–C10_Å": 2.9, "bonded": "Ir to 5 Ir; C to 1 Ir (×2); C to 2 Ir"}}, "at_the_top": {"bonds_to_the_slab_Å": {"Ir1–Ir(s)": [2.56, 2.58, 2.65, 2.66, 2.69], "C12–Ir(s)": [2.25, 2.32], "H13–Ir(s)": [1.97], "C14–Ir(s)": [2.16]}, "own_bonds_Å": {"C2–C6": 1.52, "C6–H7": 1.15, "C6–C9": 1.5, "Ir1–C10": 2.45, "C9–C10": 1.47, "C10–C12": 1.51, "C12–H13": 1.16, "C12–C14": 1.47, "C9–C16": 1.37, "C14–C16": 1.46}, "bader_charge_e": -0.15, "bader_charges_e": {"Ir1": 0.02, "C2": 0.03, "C6": 0.04, "C9": -0.02, "C10": -0.16, "C12": -0.18, "C14": -0.09, "C16": -0.03}, "work_function_eV": {"clean": 5.53, "with_it": 4.4}, "d_band_centre_of_the_bonded_atoms_when_clean_eV": -2.05, "largest_move_of_a_slab_atom_Å": 0.08, "wavenumbers_cm-1": "52 63 73 86 108 111 130 151 194 197 236 267 376 419 526 561 606 707 728 761 789 827 863 880 916 978 986 1009 1036 1050 1105 1135 1196 1224 1263 1277 1312 1361 1394 1438 1441 1503 2366 2422 2913 2937 2940 3000 3016 3055 3115", "structure_Å": "Ir1 0.00 0.00 0.77; C2 2.66 -1.74 3.10; H3 2.19 -2.68 3.40; H4 3.13 -1.87 2.12; H5 3.45 -1.51 3.83; C6 1.63 -0.61 3.05; H7 0.79 -0.97 2.36; H8 1.11 -0.50 4.02; C9 2.16 0.72 2.60; C10 1.34 1.71 1.91; H11 0.34 1.97 2.29; C12 2.25 2.90 1.69; H13 1.87 3.95 1.98; C14 3.58 2.53 2.21; H15 4.26 3.26 2.65; C16 3.45 1.18 2.72; H17 4.29 0.62 3.15; Ir(s) -1.04 0.98 -1.35; Ir(s) 1.15 -0.80 -1.39; Ir(s) 1.42 1.77 -0.67; Ir(s) -0.33 -2.53 0.03; Ir(s) -2.43 -0.80 0.04; Ir(s) 1.70 4.36 0.06; Ir(s) 3.88 2.57 0.07"}}, "doubts": ["Some of these results are doubtful; see the notes after them."], "notes_on_the_results": {"doubts": ["Ir(EtCp)* has a ring that lies on the slab, and holds its Ir by only one carbon, so it's well on the way to splitting.", "On a rigid slab the saddle has no imaginary mode, so its lowest one is left out of the rates."]}, "run_times": ["a search for a fragment's poses with the learned potential PET-MAD (89 atoms): 876 s on 16 vCPUs (AMD EPYC).", "a search for a step's saddles with the learned potential PET-MAD (89 atoms): 2,339 s on 16 vCPUs (AMD EPYC).", "rev-vdW-DF2 search for a saddle and its ends in our DFT code, with the learned potential PET-MAD choosing the steps, 2 runs (89 atoms): 572 to 3,250 s each on 16 vCPUs (AMD EPYC).", "rev-vdW-DF2 relaxation of a slab in our DFT code (72 atoms): 37 s on 16 vCPUs (AMD EPYC).", "rev-vdW-DF2 single point on a slab in our DFT code, with a search for lower electronic states, 3 runs (72 to 89 atoms): 23 to 359 s each on 16 vCPUs (AMD EPYC).", "r²SCAN+rVV10 single point on a slab in our DFT code, with a search for lower electronic states, 2 runs (72 to 89 atoms): 120 to 447 s each on 16 vCPUs (AMD EPYC, Intel Xeon).", "optB88-vdW single point on a slab in our DFT code, with a search for lower electronic states, 2 runs (72 to 89 atoms): 48 to 92 s each on 16 vCPUs (AMD EPYC, Intel Xeon).", "RPBE single point on a slab in our DFT code, with a search for lower electronic states, 2 runs (72 to 89 atoms): 37 to 60 s each on 16 vCPUs (AMD EPYC).", "searches for saddles and their ends with a learned potential, and not DFT (89 atoms): 53 s on one shared H100.", "rev-vdW-DF2 force constants of an adsorbate by finite differences in our DFT code, 3 runs (89 atoms): 600 to 2,913 s each on 16 vCPUs (AMD EPYC, Intel Xeon)."]}